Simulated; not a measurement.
{"material": "Pd(111) on Y₂SiO₅(−111) (X2 oxyorthosilicate structure)", "family": "metal films on oxides and halides", "design": {"metal": "Pd(111)", "substrate": "Y2SiO5(-111)"}, "interface": "Pd(111) on Y₂SiO₅(−111) (X2 oxyorthosilicate structure)", "metal_structure": "fcc", "model": "A clean film on a clean face, at 0 K. It is strained to a common cell with at least six of its atoms to a layer, and never to a smaller one or a multiple of that, even where the two lattices match, so it usually meets the face at many different sites. The work of adhesion is the work to part them, or twice the metal's surface energy if that is less. The contact angle follows from it by the Young–Dupré equation.", "method": "r²SCAN+rVV10 with PAW at 450 eV, in the DFT code. The learned potential PET-MAD searched for the face's reconstruction and the film's placing, and DFT relaxed the lowest that it found, with the ceramic's lower half held and the film's outer layers rigid. There is no dipole correction. Each material's crystal and surface energy, and an insulator's band edges, were calculated once beforehand, and aren't among this design's timed runs.", "check_against_measurements": {"summary": "The work of adhesion was compared with published wetting, mostly read at second hand (Harding 1970, Ogino 1973, Li 1992, Gladkikh 2015, and others). Nearly all is of liquid drops, whose works were divided by 0.78, the median ratio of the liquids' measured tensions to the calculated surface energies. On 46 pairs, changes were 0.73 J/m² off, against 0.84 for predicting none, but changes of substrate alone were no better than predicting none, and Fe, Co and Ni on silica came out about 1 J/m² too low. So the least change is supported only for a change of metal. A single contact angle, fitted to all pairs, does better, at 0.60. Pairs that reacted in the laboratory were left out, though some are allowed here, such as Ti on MgO. The angle was not scored, and the height and the barrier are unchecked. Three pairs that were found later, on Y₂O₃ and BaTiO₃, were missed by 0.4 to 0.6 J/m², and leave those figures nearly as they are. Only 16 of the listed crystals were compared, so the rest are unchecked, as are films of Sb, Bi and compounds.", "properties": {"work of adhesion": {"bar": "missed, with an error in a change of 0.73 J/m² where at most 0.45 was allowed, and 73% of signs right where 80% were needed", "least_change_taken_as_resolved": "0.8 J/m²"}}, "failed": {"a work of adhesion's change between two substrates": "an error in a change of 0.68 J/m², against a bar of 0.45 and 0.60 for predicting no change"}}, "work_of_adhesion_J_per_m2": 1.2, "work_to_part_J_per_m2": 1.2, "work_to_part_before_sides_relax_J_per_m2": 1.39, "work_to_part_by_PET_MAD_J_per_m2": 0.88, "given_back_as_sides_relax_J_per_m2": {"film": 0.03, "ceramic": 0.17}, "contact_angle_degrees": 112, "metal_surface_energy_J_per_m2": 1.89, "ceramic_surface_energy_mean_of_both_faces_J_per_m2": 1.4, "first_layer_above_highest_ceramic_atom_angstrom": 2.05, "first_layer_to_nearest_ceramic_atom": {"Pd–O": {"least_angstrom": 2.03, "mean_angstrom": 3.07, "film_atoms": 12, "film_atoms_near_the_least": 2, "near_means_within_angstrom": 0.35}, "Pd–Y": {"least_angstrom": 2.72, "mean_angstrom": 3.53, "film_atoms": 12, "film_atoms_near_the_least": 3, "near_means_within_angstrom": 0.35}, "Pd–Si": {"least_angstrom": 3.17, "mean_angstrom": 4.38, "film_atoms": 12, "film_atoms_near_the_least": 3, "near_means_within_angstrom": 0.35}}, "in_the_top_angstrom_of_a_cell_of_the_bare_face": "4 O and 2 Y", "area_angstrom2": 75.7, "film_principal_strains": [0.0012, -0.0388], "angle_as_laid_between_film_shortest_in_plane_bond_and_face_shortest_repeat_degrees": 0.0, "k_mesh": [3, 3, 1], "electron_barrier_with_HSE06_edges_eV": 3.71, "ceramic_HSE06_gap_on_its_mesh_eV": 6.59, "barrier_range_over_the_middle_atoms_eV": 0.66, "barrier_definition": "The bulk's HSE06 conduction edge, lined up on the electrostatic potential at the slab's middle atoms, less the slab's r²SCAN+rVV10 Fermi level. The range is the span of those atoms' line-ups. That span is between single sites of a thin, relaxed slab, and isn't the mean's error. In 173 test designs the innermost atoms alone moved the mean by at most about 0.25 eV.", "bulk_HSE06_and_r2SCAN_edges_seconds_on_16_CPUs": 223, "crystals": ["Y₂SiO₅ is indexed in C2/c, with a = 14.403 Å, b = 6.693 Å, c = 10.373 Å, β = 122.2°, as DFT relaxed it. It started from the Crystallography Open Database's entry 1542007, which PET-MAD relaxed first."], "structure_relaxed_by_PET_MAD": {"cell_angstrom": [[0.085, 7.94, 0.0], [-9.538, 0.0, 0.0], [0.0, 0.0, 30.523]], "elements": ["O", "O", "Y", "O", "O", "Y", "O", "Si", "O", "Y", "Y", "O", "O", "O", "Si", "O", "O", "Si", "O", "O", "O", "Y", "Y", "O", "Si", "O", "Y", "O", "O", "Y", "O", "O", "O", "O", "Y", "O", "O", "Y", "O", "Si", "O", "Y", "Y", "O", "O", "O", "Si", "O", "O", "Si", "O", "O", "O", "Y", "Y", "O", "Si", "O", "Y", "O", "O", "Y", "O", "O", "Pd", "Pd", "Pd", "Pd", "Pd", "Pd", "Pd", "Pd", "Pd", "Pd", "Pd", "Pd", "Pd", "Pd", "Pd", "Pd", "Pd", "Pd", "Pd", "Pd", "Pd", "Pd", "Pd", "Pd", "Pd", "Pd", "Pd", "Pd", "Pd", "Pd", "Pd", "Pd", "Pd", "Pd", "Pd", "Pd", "Pd", "Pd", "Pd", "Pd", "Pd", "Pd", "Pd", "Pd", "Pd", "Pd", "Pd", "Pd"], "positions_angstrom": [[-7.999, 5.93, 5.5], [-3.49, 0.671, 5.676], [-0.515, 5.414, 5.823], [-5.55, 6.91, 6.27], [-6.074, 1.439, 6.547], [-7.879, 0.114, 6.346], [-2.186, 4.026, 6.318], [-4.835, 0.364, 6.511], [-0.557, 7.296, 6.732], [-6.557, 5.156, 7.059], [-1.949, 1.122, 7.151], [-9.173, 1.95, 7.126], [-9.205, 4.611, 7.642], [-4.619, 4.204, 7.642], [-2.986, 4.218, 7.715], [-4.214, 0.438, 8.06], [-7.638, 6.921, 8.176], [-8.74, 3.122, 8.179], [-7.147, 3.366, 8.405], [-2.71, 2.829, 8.592], [-2.463, 5.534, 8.537], [-0.366, 6.321, 9.042], [-5.153, 2.339, 9.008], [-1.608, 0.215, 9.237], [-7.025, 7.272, 9.664], [-9.395, 2.911, 9.652], [-3.55, 7.168, 9.814], [-5.685, 6.387, 9.869], [-6.86, 0.904, 9.85], [-1.734, 2.018, 10.497], [-8.217, 6.623, 10.564], [-3.86, 1.212, 10.728], [-5.64, 3.35, 10.955], [-1.226, 5.753, 11.1], [-7.738, 2.49, 11.144], [-2.674, 3.586, 11.849], [-3.738, 6.065, 11.86], [-5.885, 5.293, 11.917], [-0.08, 1.566, 12.003], [-2.41, 5.15, 12.052], [-7.876, 4.254, 12.465], [-4.336, 2.184, 12.687], [-9.088, 6.047, 12.679], [-6.995, 6.915, 13.263], [-6.705, 1.686, 12.998], [-2.35, 1.113, 13.242], [-0.751, 1.335, 13.46], [-1.822, 5.469, 13.558], [-5.285, 4.123, 13.712], [-6.487, 0.341, 13.936], [-4.863, 0.289, 14.049], [-0.224, 7.794, 13.995], [-0.307, 2.506, 14.503], [-7.619, 3.282, 14.562], [-2.846, 7.274, 14.608], [-8.858, 5.101, 14.906], [-4.608, 4.142, 15.22], [-7.288, 0.748, 15.289], [-1.453, 4.253, 15.465], [-3.403, 3.057, 15.121], [-3.898, 5.545, 15.643], [-8.726, 7.082, 15.819], [-5.977, 3.78, 16.058], [-1.369, 6.588, 16.129], [-8.71, 2.7, 18.105], [-11.052, 4.02, 18.253], [-3.9, 2.697, 18.13], [-6.312, 4.007, 18.092], [-8.674, 5.336, 18.227], [-11.05, 6.681, 18.143], [-3.91, 5.38, 18.034], [-6.295, 6.678, 18.163], [-8.735, 0.085, 18.374], [-11.082, 1.395, 18.125], [-3.964, 0.079, 18.136], [-6.343, 1.358, 18.139], [-7.825, 1.367, 20.532], [-10.201, 2.661, 20.49], [-3.079, 1.349, 20.464], [-5.432, 2.664, 20.452], [-7.783, 3.988, 20.447], [-10.185, 5.318, 20.515], [-3.062, 3.996, 20.48], [-5.4, 5.311, 20.431], [-7.776, 6.632, 20.531], [-10.287, 0.017, 20.525], [-3.023, 6.631, 20.436], [-5.47, 0.018, 20.479], [-7.012, 0.002, 22.777], [-9.382, 1.325, 22.777], [-2.243, 0.002, 22.777], [-4.613, 1.325, 22.777], [-6.984, 2.649, 22.777], [-9.354, 3.972, 22.777], [-2.215, 2.649, 22.777], [-4.585, 3.972, 22.777], [-6.955, 5.296, 22.777], [-9.325, 6.619, 22.777], [-2.186, 5.296, 22.777], [-4.557, 6.619, 22.777], [-8.573, 2.649, 25.023], [-10.943, 3.972, 25.023], [-3.804, 2.649, 25.023], [-6.175, 3.972, 25.023], [-8.545, 5.296, 25.023], [-10.915, 6.619, 25.023], [-3.776, 5.296, 25.023], [-6.146, 6.619, 25.023], [-8.601, 0.002, 25.023], [-10.972, 1.325, 25.023], [-3.833, 0.002, 25.023], [-6.203, 1.325, 25.023]]}, "structure_relaxed_by_DFT": {"cell_angstrom": [[0.085, 7.94, 0.0], [-9.538, 0.0, 0.0], [0.0, 0.0, 30.523]], "elements": ["O", "O", "Y", "O", "O", "Y", "O", "Si", "O", "Y", "Y", "O", "O", "O", "Si", "O", "O", "Si", "O", "O", "O", "Y", "Y", "O", "Si", "O", "Y", "O", "O", "Y", "O", "O", "O", "O", "Y", "O", "O", "Y", "O", "Si", "O", "Y", "Y", "O", "O", "O", "Si", "O", "O", "Si", "O", "O", "O", "Y", "Y", "O", "Si", "O", "Y", "O", "O", "Y", "O", "O", "Pd", "Pd", "Pd", "Pd", "Pd", "Pd", "Pd", "Pd", "Pd", "Pd", "Pd", "Pd", "Pd", "Pd", "Pd", "Pd", "Pd", "Pd", "Pd", "Pd", "Pd", "Pd", "Pd", "Pd", "Pd", "Pd", "Pd", "Pd", "Pd", "Pd", "Pd", "Pd", "Pd", "Pd", "Pd", "Pd", "Pd", "Pd", "Pd", "Pd", "Pd", "Pd", "Pd", "Pd", "Pd", "Pd", "Pd", "Pd"], "positions_angstrom": [[-7.999, 5.93, 5.5], [-3.49, 0.671, 5.676], [-0.515, 5.414, 5.823], [-5.55, 6.91, 6.27], [-6.074, 1.439, 6.547], [-7.879, 0.114, 6.346], [-2.186, 4.026, 6.318], [-4.835, 0.364, 6.511], [-0.557, 7.296, 6.732], [-6.557, 5.156, 7.059], [-1.949, 1.122, 7.151], [-9.173, 1.95, 7.126], [-9.205, 4.611, 7.642], [-4.619, 4.204, 7.642], [-2.986, 4.218, 7.715], [-4.214, 0.438, 8.06], [-7.638, 6.921, 8.176], [-8.74, 3.122, 8.179], [-7.147, 3.366, 8.405], [-2.71, 2.829, 8.592], [-2.463, 5.534, 8.537], [-0.366, 6.321, 9.042], [-5.153, 2.339, 9.008], [-1.608, 0.215, 9.237], [-7.025, 7.272, 9.664], [-9.395, 2.911, 9.652], [-3.55, 7.168, 9.814], [-5.685, 6.387, 9.869], [-6.86, 0.904, 9.85], [-1.734, 2.018, 10.497], [-8.217, 6.623, 10.564], [-3.86, 1.212, 10.728], [-5.639, 3.348, 10.955], [-1.226, 5.754, 11.095], [-7.74, 2.492, 11.137], [-2.676, 3.588, 11.848], [-3.746, 6.061, 11.854], [-5.894, 5.293, 11.898], [-0.08, 1.565, 11.998], [-2.413, 5.155, 12.044], [-7.879, 4.256, 12.453], [-4.337, 2.187, 12.676], [-9.088, 6.054, 12.659], [-6.999, 6.91, 13.271], [-6.71, 1.682, 12.99], [-2.351, 1.114, 13.245], [-0.75, 1.332, 13.455], [-1.824, 5.481, 13.548], [-5.307, 4.118, 13.694], [-6.487, 0.34, 13.931], [-4.864, 0.29, 14.035], [-0.222, 7.794, 13.996], [-0.306, 2.514, 14.486], [-7.612, 3.281, 14.536], [-2.854, 7.278, 14.601], [-8.852, 5.094, 14.881], [-4.62, 4.146, 15.192], [-7.294, 0.743, 15.286], [-1.463, 4.259, 15.42], [-3.404, 3.075, 15.084], [-3.927, 5.556, 15.618], [-8.704, 7.058, 15.786], [-5.977, 3.754, 16.038], [-1.361, 6.553, 16.099], [-8.733, 2.691, 18.108], [-11.077, 4.004, 18.224], [-3.925, 2.688, 18.114], [-6.328, 3.996, 18.077], [-8.691, 5.323, 18.209], [-11.065, 6.669, 18.116], [-3.927, 5.368, 18.032], [-6.312, 6.666, 18.147], [-8.751, 0.072, 18.336], [-11.108, 1.382, 18.129], [-3.988, 0.066, 18.129], [-6.365, 1.348, 18.119], [-7.824, 1.366, 20.486], [-10.203, 2.663, 20.466], [-3.087, 1.353, 20.442], [-5.434, 2.666, 20.421], [-7.783, 3.99, 20.428], [-10.188, 5.32, 20.478], [-3.068, 3.998, 20.441], [-5.407, 5.313, 20.404], [-7.779, 6.633, 20.492], [-10.287, 0.021, 20.486], [-3.031, 6.635, 20.405], [-5.48, 0.023, 20.447], [-6.995, 0.003, 22.736], [-9.366, 1.327, 22.736], [-2.227, 0.003, 22.736], [-4.597, 1.327, 22.736], [-6.967, 2.65, 22.736], [-9.337, 3.974, 22.736], [-2.198, 2.65, 22.736], [-4.568, 3.974, 22.736], [-6.939, 5.297, 22.736], [-9.309, 6.62, 22.736], [-2.17, 5.297, 22.736], [-4.54, 6.62, 22.736], [-8.557, 2.65, 24.983], [-10.927, 3.974, 24.983], [-3.788, 2.65, 24.983], [-6.158, 3.974, 24.983], [-8.528, 5.297, 24.983], [-10.899, 6.62, 24.983], [-3.76, 5.297, 24.983], [-6.13, 6.62, 24.983], [-8.585, 0.003, 24.983], [-10.955, 1.327, 24.983], [-3.816, 0.003, 24.983], [-6.186, 1.327, 24.983]]}, "run_times": ["search of a film's placings with PET-MAD (112 atoms): 84 s on 16 vCPUs (Intel Xeon).", "r²SCAN+rVV10 relaxation of a slab, 5 runs (48 to 112 atoms): 66 to 245 s each on 16 vCPUs (AMD EPYC, Intel Xeon).", "r²SCAN+rVV10 levels of a slab (112 atoms): 94 s on 16 vCPUs (Intel Xeon)."]}